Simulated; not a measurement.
{"material": "amorphous Ho₀.₉Hf₀.₁O₁.₅₅ on GaN", "family": "amorphous insulators on GaN and silicon carbide", "design": {"channel": "GaN", "host": "Ho", "guest": "Hf", "share": 0.1, "nitrogen": 0}, "what": "one periodic stack of partly crystallised Ho₀.₉Hf₀.₁O₁.₅₅ and GaN(0001), with two interfaces", "formula": "Ga120Hf4Ho36H18N120O71", "method": "Quenched from the melt with the learned potential PET-MAD, and partly relaxed in r²SCAN (our DFT code) with the channel's inner planes held. The barriers use this stack's line-up, HSE06 edges for the channel, and dielectric-dependent PBE0 edges for the vibrating glass. The channel is two mirrored halves, whose backs are capped with hydrogen and face each other across a gap.", "check_against_measurements": {"summary": "Barriers for holes were compared with 18 photoemission values from three groups, mostly of simple oxides on GaN. A change of insulator within one group's values was 0.63 eV off, against 1.03 eV for predicting no change, but among the metal oxides alone it was hardly better than predicting no change. Barriers for electrons failed the same check (1.6 eV off, no better than no change), and oxynitrides, the interface's own dipole and the other properties are unchecked.", "properties": {"barrier for holes": {"bar": "missed, with an error in a change of 0.63 eV, where 0.5 was allowed and predicting no change gives 1.03", "least_change_taken_as_resolved": "0.65 eV"}}, "failed": {"barrier for electrons": "an error in a change of 1.63 eV, against a bar of 0.50 and 1.60 for predicting no change"}}, "known_limit": "Against 12 measured cases on GaN and SiC, ten of this method's conduction edges were within about 0.8 eV, as often high as low. MgO's was about 3 eV too low, and that of an oxide of Al and Ti 1.5 eV too high. So a change in the barrier for electrons between insulators was no better than predicting none. Where our DFT code holds a lanthanide's 4f shell in the core, it uses pslibrary's PAW files with an added f projector. That projector was set by agreement with VASP, so a repeat in VASP isn't wholly independent.", "caveats": ["The learned potential treated Ho as Y. DFT has Ho with its 4f shell in the core, so the edges leave out any 4f levels.", "By our own rule, a cell is partly crystallised if its cations' strongest Bragg peak is over half a perfect crystal's. Glassy ones have 0.15 to 0.4 of it, and some lie between.", "The hybrid's gaps of these glasses can miss those of real films by about 2 eV either way. Silica's is 9.9 eV against a measured 8.9 (Afanas'ev and Stesmans, 2000), and MgO's barriers on GaN are 2.3 eV for holes and 0.1 for electrons, against a measured 1.2 and 2.8 (Supardan and colleagues, 2019)."], "quench_ps": 13.8, "partly_crystallised": true, "strongest_bragg_peak_of_the_cations": 0.522, "barriers_ev": {"electrons": 1.501, "holes": 0.906}, "r2scan_gap_at_one_k_point_ev": 2.26, "largest_force_left_ev_angstrom": 0.07, "structure_from_learned_potential": {"lattice_angstrom": [[9.567, 5.524, 0.0], [-9.567, 5.524, 0.0], [0.0, 0.0, 45.535]], "sites_fractional": [["Ga", 0.9971, 0.4977, 0.6171], ["Ga", 0.1601, 0.8372, 0.6178], ["Ga", 0.9985, 0.0039, 0.6163], ["Ga", 0.1677, 0.341, 0.6183], ["Ga", 0.3295, 0.6709, 0.6158], ["Ga", 0.3301, 0.1676, 0.6171], ["Ga", 0.4996, 0.502, 0.617], ["Ga", 0.6687, 0.8303, 0.6152], ["Ga", 0.4963, 0.9975, 0.6177], ["Ga", 0.6648, 0.3308, 0.6074], ["Ga", 0.8239, 0.656, 0.6157], ["Ga", 0.8331, 0.1654, 0.617], ["N", 0.1604, 0.6688, 0.6026], ["N", 0.331, 0.0007, 0.603], ["N", 0.1663, 0.1718, 0.6028], ["N", 0.3332, 0.5036, 0.6026], ["N", 0.501, 0.8347, 0.6026], ["N", 0.4978, 0.3333, 0.6021], ["N", 0.6631, 0.6626, 0.6009], ["N", 0.8323, 0.0011, 0.6015], ["N", 0.664, 0.163, 0.602], ["N", 0.8329, 0.4964, 0.6007], ["N", 0.9914, 0.8309, 0.6029], ["N", 0.9992, 0.3333, 0.6027], ["Ga", 0.1659, 0.6673, 0.5597], ["Ga", 0.3329, 0.9997, 0.5599], ["Ga", 0.1663, 0.1677, 0.5598], ["Ga", 0.3329, 0.5003, 0.5597], ["Ga", 0.5001, 0.8333, 0.5595], ["Ga", 0.4974, 0.3334, 0.5584], ["Ga", 0.6661, 0.6662, 0.5588], ["Ga", 0.8335, 0.0001, 0.5591], ["Ga", 0.6664, 0.1636, 0.5584], ["Ga", 0.8358, 0.5018, 0.5578], ["Ga", 0.9993, 0.8334, 0.5598], ["Ga", 0.0004, 0.3334, 0.5598], ["N", 0.0, 0.5, 0.5451], ["N", 0.1667, 0.8333, 0.5451], ["N", 0.0, 0.0, 0.5451], ["N", 0.1667, 0.3333, 0.5451], ["N", 0.3333, 0.6667, 0.5451], ["N", 0.3333, 0.1667, 0.5451], ["N", 0.5, 0.5, 0.5451], ["N", 0.6667, 0.8333, 0.5451], ["N", 0.5, 0.0, 0.5451], ["N", 0.6667, 0.3333, 0.5451], ["N", 0.8333, 0.6667, 0.5451], ["N", 0.8333, 0.1667, 0.5451], ["Ga", 0.0, 0.5, 0.5021], ["Ga", 0.1667, 0.8333, 0.5021], ["Ga", 0.0, 0.0, 0.5021], ["Ga", 0.1667, 0.3333, 0.5021], ["Ga", 0.3333, 0.6667, 0.5021], ["Ga", 0.3333, 0.1667, 0.5021], ["Ga", 0.5, 0.5, 0.5021], ["Ga", 0.6667, 0.8333, 0.5021], ["Ga", 0.5, 0.0, 0.5021], ["Ga", 0.6667, 0.3333, 0.5021], ["Ga", 0.8333, 0.6667, 0.5021], ["Ga", 0.8333, 0.1667, 0.5021], ["N", 0.1667, 0.6667, 0.488], ["N", 0.3333, 1.0, 0.488], ["N", 0.1667, 0.1667, 0.488], ["N", 0.3333, 0.5, 0.488], ["N", 0.5, 0.8333, 0.488], ["N", 0.5, 0.3333, 0.488], ["N", 0.6667, 0.6667, 0.488], ["N", 0.8333, 1.0, 0.488], ["N", 0.6667, 0.1667, 0.488], ["N", 0.8333, 0.5, 0.488], ["N", 0.0, 0.8333, 0.488], ["N", 1.0, 0.3333, 0.488], ["Ga", 0.1667, 0.6667, 0.4451], ["Ga", 0.3333, 1.0, 0.4451], ["Ga", 0.1667, 0.1667, 0.4451], ["Ga", 0.3333, 0.5, 0.4451], ["Ga", 0.5, 0.8333, 0.4451], ["Ga", 0.5, 0.3333, 0.4451], ["Ga", 0.6667, 0.6667, 0.4451], ["Ga", 0.8333, 1.0, 0.4451], ["Ga", 0.6667, 0.1667, 0.4451], ["Ga", 0.8333, 0.5, 0.4451], ["Ga", 0.0, 0.8333, 0.4451], ["Ga", 1.0, 0.3333, 0.4451], ["N", 0.0, 0.5, 0.431], ["N", 0.1667, 0.8333, 0.431], ["N", 0.0, 0.0, 0.431], ["N", 0.1667, 0.3333, 0.431], ["N", 0.3333, 0.6667, 0.431], ["N", 0.3333, 0.1667, 0.431], ["N", 0.5, 0.5, 0.431], ["N", 0.6667, 0.8333, 0.431], ["N", 0.5, 0.0, 0.431], ["N", 0.6667, 0.3333, 0.431], ["N", 0.8333, 0.6667, 0.431], ["N", 0.8333, 0.1667, 0.431], ["Ga", 0.0, 0.5, 0.388], ["Ga", 0.1667, 0.8333, 0.388], ["Ga", 0.0, 0.0, 0.388], ["Ga", 0.1667, 0.3333, 0.388], ["Ga", 0.3333, 0.6667, 0.388], ["Ga", 0.3333, 0.1667, 0.388], ["Ga", 0.5, 0.5, 0.388], ["Ga", 0.6667, 0.8333, 0.388], ["Ga", 0.5, 0.0, 0.388], ["Ga", 0.6667, 0.3333, 0.388], ["Ga", 0.8333, 0.6667, 0.388], ["Ga", 0.8333, 0.1667, 0.388], ["N", 0.1667, 0.6667, 0.374], ["N", 0.3333, 1.0, 0.374], ["N", 0.1667, 0.1667, 0.374], ["N", 0.3333, 0.5, 0.374], ["N", 0.5, 0.8333, 0.374], ["N", 0.5, 0.3333, 0.374], ["N", 0.6667, 0.6667, 0.374], ["N", 0.8333, 1.0, 0.374], ["N", 0.6667, 0.1667, 0.374], ["N", 0.8333, 0.5, 0.374], ["N", 0.0, 0.8333, 0.374], ["N", 1.0, 0.3333, 0.374], ["H", 0.3333, 1.0, 0.3516], ["H", 0.1667, 0.1667, 0.3516], ["H", 0.3333, 0.5, 0.3516], ["H", 0.5, 0.8333, 0.3516], ["H", 0.6667, 0.6667, 0.3516], ["H", 0.6667, 0.1667, 0.3516], ["H", 0.8333, 0.5, 0.3516], ["H", 0.0, 0.8333, 0.3516], ["H", 1.0, 0.3333, 0.3516], ["Ga", 0.0019, 0.5051, 0.0011], ["Ga", 0.166, 0.8347, 0.0024], ["Ga", 0.9982, 0.9958, 0.9982], ["Ga", 0.1633, 0.33, 0.0087], ["Ga", 0.3282, 0.6646, 0.0002], ["Ga", 0.3402, 0.1654, 0.9982], ["Ga", 0.4923, 0.4968, 0.9991], ["Ga", 0.666, 0.8299, 0.9984], ["Ga", 0.5016, 0.9963, 0.0026], ["Ga", 0.6668, 0.3319, 0.9993], ["Ga", 0.8249, 0.6581, 0.9991], ["Ga", 0.8338, 0.1649, 0.9997], ["N", 0.1669, 0.668, 0.0155], ["N", 0.3359, 0.0012, 0.0152], ["N", 0.1679, 0.1629, 0.0126], ["N", 0.3289, 0.4989, 0.0151], ["N", 0.4988, 0.8262, 0.0144], ["N", 0.5004, 0.3337, 0.0134], ["N", 0.6599, 0.6619, 0.0137], ["N", 0.8333, 0.9977, 0.0131], ["N", 0.6695, 0.1676, 0.0144], ["N", 0.8316, 0.4972, 0.0143], ["N", 0.9925, 0.8291, 0.0137], ["N", 0.9987, 0.3348, 0.0152], ["Ga", 0.1671, 0.6669, 0.0577], ["Ga", 0.3341, 0.0005, 0.0575], ["Ga", 0.1671, 0.1635, 0.0574], ["Ga", 0.3354, 0.5023, 0.0581], ["Ga", 0.5005, 0.8321, 0.0571], ["Ga", 0.5005, 0.3335, 0.0564], ["Ga", 0.6661, 0.6665, 0.0565], ["Ga", 0.8329, 0.9992, 0.0563], ["Ga", 0.6674, 0.1676, 0.0571], ["Ga", 0.8326, 0.4998, 0.0569], ["Ga", 0.998, 0.8321, 0.0567], ["Ga", 0.9977, 0.3336, 0.0582], ["N", 0.0, 0.5, 0.0711], ["N", 0.1667, 0.8333, 0.0711], ["N", 0.0, 0.0, 0.0711], ["N", 0.1667, 0.3333, 0.0711], ["N", 0.3333, 0.6667, 0.0711], ["N", 0.3333, 0.1667, 0.0711], ["N", 0.5, 0.5, 0.0711], ["N", 0.6667, 0.8333, 0.0711], ["N", 0.5, 0.0, 0.0711], ["N", 0.6667, 0.3333, 0.0711], ["N", 0.8333, 0.6667, 0.0711], ["N", 0.8333, 0.1667, 0.0711], ["Ga", 0.0, 0.5, 0.1141], ["Ga", 0.1667, 0.8333, 0.1141], ["Ga", 0.0, 0.0, 0.1141], ["Ga", 0.1667, 0.3333, 0.1141], ["Ga", 0.3333, 0.6667, 0.1141], ["Ga", 0.3333, 0.1667, 0.1141], ["Ga", 0.5, 0.5, 0.1141], ["Ga", 0.6667, 0.8333, 0.1141], ["Ga", 0.5, 0.0, 0.1141], ["Ga", 0.6667, 0.3333, 0.1141], ["Ga", 0.8333, 0.6667, 0.1141], ["Ga", 0.8333, 0.1667, 0.1141], ["N", 0.1667, 0.6667, 0.1281], ["N", 0.3333, 1.0, 0.1281], ["N", 0.1667, 0.1667, 0.1281], ["N", 0.3333, 0.5, 0.1281], ["N", 0.5, 0.8333, 0.1281], ["N", 0.5, 0.3333, 0.1281], ["N", 0.6667, 0.6667, 0.1281], ["N", 0.8333, 1.0, 0.1281], ["N", 0.6667, 0.1667, 0.1281], ["N", 0.8333, 0.5, 0.1281], ["N", 0.0, 0.8333, 0.1281], ["N", 1.0, 0.3333, 0.1281], ["Ga", 0.1667, 0.6667, 0.1711], ["Ga", 0.3333, 1.0, 0.1711], ["Ga", 0.1667, 0.1667, 0.1711], ["Ga", 0.3333, 0.5, 0.1711], ["Ga", 0.5, 0.8333, 0.1711], ["Ga", 0.5, 0.3333, 0.1711], ["Ga", 0.6667, 0.6667, 0.1711], ["Ga", 0.8333, 1.0, 0.1711], ["Ga", 0.6667, 0.1667, 0.1711], ["Ga", 0.8333, 0.5, 0.1711], ["Ga", 0.0, 0.8333, 0.1711], ["Ga", 1.0, 0.3333, 0.1711], ["N", 0.0, 0.5, 0.1852], ["N", 0.1667, 0.8333, 0.1852], ["N", 0.0, 0.0, 0.1852], ["N", 0.1667, 0.3333, 0.1852], ["N", 0.3333, 0.6667, 0.1852], ["N", 0.3333, 0.1667, 0.1852], ["N", 0.5, 0.5, 0.1852], ["N", 0.6667, 0.8333, 0.1852], ["N", 0.5, 0.0, 0.1852], ["N", 0.6667, 0.3333, 0.1852], ["N", 0.8333, 0.6667, 0.1852], ["N", 0.8333, 0.1667, 0.1852], ["Ga", 0.0, 0.5, 0.2281], ["Ga", 0.1667, 0.8333, 0.2281], ["Ga", 0.0, 0.0, 0.2281], ["Ga", 0.1667, 0.3333, 0.2281], ["Ga", 0.3333, 0.6667, 0.2281], ["Ga", 0.3333, 0.1667, 0.2281], ["Ga", 0.5, 0.5, 0.2281], ["Ga", 0.6667, 0.8333, 0.2281], ["Ga", 0.5, 0.0, 0.2281], ["Ga", 0.6667, 0.3333, 0.2281], ["Ga", 0.8333, 0.6667, 0.2281], ["Ga", 0.8333, 0.1667, 0.2281], ["N", 0.1667, 0.6667, 0.2422], ["N", 0.3333, 1.0, 0.2422], ["N", 0.1667, 0.1667, 0.2422], ["N", 0.3333, 0.5, 0.2422], ["N", 0.5, 0.8333, 0.2422], ["N", 0.5, 0.3333, 0.2422], ["N", 0.6667, 0.6667, 0.2422], ["N", 0.8333, 1.0, 0.2422], ["N", 0.6667, 0.1667, 0.2422], ["N", 0.8333, 0.5, 0.2422], ["N", 0.0, 0.8333, 0.2422], ["N", 1.0, 0.3333, 0.2422], ["H", 0.3333, 1.0, 0.2646], ["H", 0.1667, 0.1667, 0.2646], ["H", 0.3333, 0.5, 0.2646], ["H", 0.5, 0.8333, 0.2646], ["H", 0.6667, 0.6667, 0.2646], ["H", 0.6667, 0.1667, 0.2646], ["H", 0.8333, 0.5, 0.2646], ["H", 0.0, 0.8333, 0.2646], ["H", 1.0, 0.3333, 0.2646], ["O", 0.7569, 0.1347, 0.7165], ["Ho", 0.28, 0.4728, 0.9275], ["O", 0.4427, 0.4738, 0.9599], ["O", 0.2446, 0.1174, 0.7212], ["Ho", 0.3901, 0.3061, 0.8693], ["Ho", 0.7206, 0.0061, 0.8675], ["O", 0.26, 0.8554, 0.7136], ["O", 0.3156, 0.6545, 0.9592], ["Ho", 0.1454, 0.6776, 0.6803], ["Ho", 0.9336, 0.3221, 0.6893], ["O", 0.01, 0.8579, 0.8377], ["O", 0.2645, 0.3905, 0.775], ["Ho", 0.3781, 0.0557, 0.6863], ["O", 0.4818, 0.4914, 0.7182], ["Ho", 0.9062, 0.677, 0.8703], ["O", 0.2866, 0.0985, 0.852], ["O", 0.6734, 0.8263, 0.9574], ["Hf", 0.278, 0.4476, 0.818], ["Ho", 0.1427, 0.6992, 0.9314], ["O", 0.7806, 0.6452, 0.7148], ["O", 0.1502, 0.8506, 0.6581], ["O", 0.4972, 0.4932, 0.657], ["O", 0.46, 0.4595, 0.8306], ["Ho", 0.3752, 0.5589, 0.6836], ["O", 0.4559, 0.7071, 0.7677], ["O", 0.4364, 0.4849, 0.8987], ["Ho", 0.516, 0.1259, 0.9331], ["O", 0.3414, 0.9155, 0.9137], ["O", 0.5485, 0.8218, 0.8895], ["O", 0.9226, 0.0754, 0.8238], ["O", 0.6509, 0.8464, 0.8331], ["Ho", 0.6403, 0.7207, 0.7399], ["O", 0.9044, 0.2533, 0.7677], ["Ho", 0.6007, 0.4746, 0.9312], ["O", 0.7183, 0.6483, 0.8991], ["O", 0.1028, 0.6676, 0.8574], ["Ho", 0.1029, 0.7267, 0.81], ["O", 0.0226, 0.8287, 0.7735], ["O", 0.7403, 0.6548, 0.8397], ["O", 0.0538, 0.3577, 0.9122], ["Ho", 0.8355, 0.8054, 0.9313], ["O", 0.3438, 0.8721, 0.8193], ["Hf", 0.8839, 0.2248, 0.8109], ["O", 0.2534, 0.6255, 0.9014], ["Ho", 0.5504, 0.8897, 0.7957], ["O", 0.1763, 0.3627, 0.6594], ["Ho", 0.6641, 0.4805, 0.8084], ["Ho", 0.3488, 0.8102, 0.8673], ["Ho", 0.4374, 0.1004, 0.8207], ["O", 0.8615, 0.4573, 0.8899], ["O", 0.0131, 0.5261, 0.961], ["O", 0.4613, 0.9674, 0.7557], ["Ho", 0.8629, 0.3559, 0.9349], ["O", 0.1779, 0.1707, 0.9048], ["O", 0.0047, 0.0137, 0.657], ["Hf", 0.6864, 0.2691, 0.8728], ["O", 0.1756, 0.6799, 0.7663], ["O", 0.5848, 0.3109, 0.8419], ["Ho", 0.4952, 0.8207, 0.9355], ["O", 0.8834, 0.9841, 0.8922], ["O", 0.0229, 0.8016, 0.9098], ["O", 0.0703, 0.4171, 0.8146], ["O", 0.8223, 0.1583, 0.6569], ["O", 0.6152, 0.3667, 0.7659], ["Ho", 0.879, 0.6048, 0.7539], ["Ho", 0.0758, 0.0661, 0.8569], ["O", 0.5059, 0.0054, 0.6581], ["Ho", 0.2273, 0.9582, 0.7536], ["O", 0.0623, 0.2608, 0.7168], ["O", 0.3384, 0.6192, 0.8428], ["O", 0.5022, 0.7739, 0.7086], ["O", 0.168, 0.849, 0.9633], ["O", 0.1899, 0.3081, 0.8506], ["Ho", 0.8364, 0.8343, 0.8068], ["O", 0.695, 0.8234, 0.6548], ["Hf", 0.3568, 0.7629, 0.7384], ["O", 0.3304, 0.1794, 0.6574], ["Ho", 0.5615, 0.6528, 0.8625], ["O", 0.8501, 0.2549, 0.8541], ["O", 0.0089, 0.0011, 0.9566], ["Ho", 0.1576, 0.1822, 0.6824], ["O", 0.5477, 0.293, 0.9008], ["Ho", 0.8923, 0.079, 0.7412], ["O", 0.8819, 0.1976, 0.961], ["O", 0.7459, 0.9192, 0.772], ["Ho", 0.6537, 0.2009, 0.7496], ["Ho", 0.9796, 0.1434, 0.9252], ["O", 0.3416, 0.1349, 0.7815], ["O", 0.9846, 0.4919, 0.6575], ["Ho", 0.1002, 0.4471, 0.7543], ["Ho", 0.6619, 0.9663, 0.682], ["O", 0.9256, 0.459, 0.727], ["O", 0.5511, 0.0593, 0.8606], ["O", 0.7942, 0.6103, 0.655], ["O", 0.6687, 0.3276, 0.958], ["Ho", 0.3936, 0.3112, 0.7508], ["O", 0.7202, 0.6535, 0.7766], ["O", 0.3589, 0.1555, 0.9583], ["O", 0.7848, 0.6302, 0.9595], ["O", 0.8042, 0.9063, 0.711], ["Ho", 0.0721, 0.4594, 0.8671], ["Ho", 0.1899, 0.0048, 0.93], ["O", 0.7133, 0.1607, 0.9085], ["O", 0.2247, 0.5759, 0.715], ["O", 0.8897, 0.5486, 0.8011], ["O", 0.6697, 0.1331, 0.8009], ["Ho", 0.6279, 0.4598, 0.689], ["Ho", 0.8662, 0.808, 0.6771], ["O", 0.5334, 0.9907, 0.9635], ["O", 0.5493, 0.2436, 0.7093], ["O", 0.3148, 0.6801, 0.6557]]}, "structure_after_r2scan": {"lattice_angstrom": [[9.567, 5.524, 0.0], [-9.567, 5.524, 0.0], [0.0, 0.0, 45.535]], "sites_fractional": [["Ga", 0.9994, 0.497, 0.6168], ["Ga", 0.1633, 0.8348, 0.6188], ["Ga", 0.0, 0.0019, 0.6165], ["Ga", 0.1699, 0.3397, 0.6186], ["Ga", 0.3295, 0.6703, 0.6163], ["Ga", 0.33, 0.1659, 0.6172], ["Ga", 0.5021, 0.5002, 0.617], ["Ga", 0.6684, 0.8293, 0.6155], ["Ga", 0.498, 0.998, 0.6179], ["Ga", 0.6661, 0.3308, 0.6079], ["Ga", 0.8266, 0.6557, 0.6164], ["Ga", 0.8348, 0.1645, 0.6171], ["N", 0.1618, 0.668, 0.6023], ["N", 0.3322, 0.9997, 0.6032], ["N", 0.1667, 0.1703, 0.6028], ["N", 0.3356, 0.5035, 0.6029], ["N", 0.5014, 0.8344, 0.6028], ["N", 0.498, 0.3311, 0.6021], ["N", 0.6655, 0.6625, 0.6012], ["N", 0.8332, 0.9993, 0.6018], ["N", 0.6659, 0.1631, 0.6022], ["N", 0.8343, 0.4962, 0.6008], ["N", 0.9949, 0.83, 0.6034], ["N", 0.0009, 0.3317, 0.6027], ["Ga", 0.1661, 0.6675, 0.5597], ["Ga", 0.3328, 0.9994, 0.5601], ["Ga", 0.1663, 0.1676, 0.5599], ["Ga", 0.3332, 0.5004, 0.56], ["Ga", 0.5001, 0.8333, 0.5598], ["Ga", 0.4975, 0.3331, 0.5586], ["Ga", 0.6665, 0.6662, 0.5591], ["Ga", 0.8337, 0.9999, 0.5594], ["Ga", 0.6666, 0.1637, 0.5587], ["Ga", 0.8358, 0.5018, 0.5581], ["Ga", 0.9998, 0.8331, 0.5602], ["Ga", 0.0008, 0.3331, 0.5599], ["N", 0.0, 0.5, 0.5451], ["N", 0.1667, 0.8333, 0.5451], ["N", 0.0, 0.0, 0.5451], ["N", 0.1667, 0.3333, 0.5451], ["N", 0.3333, 0.6667, 0.5451], ["N", 0.3333, 0.1667, 0.5451], ["N", 0.5, 0.5, 0.5451], ["N", 0.6667, 0.8333, 0.5451], ["N", 0.5, 0.0, 0.5451], ["N", 0.6667, 0.3333, 0.5451], ["N", 0.8333, 0.6667, 0.5451], ["N", 0.8333, 0.1667, 0.5451], ["Ga", 0.0, 0.5, 0.5021], ["Ga", 0.1667, 0.8333, 0.5021], ["Ga", 0.0, 0.0, 0.5021], ["Ga", 0.1667, 0.3333, 0.5021], ["Ga", 0.3333, 0.6667, 0.5021], ["Ga", 0.3333, 0.1667, 0.5021], ["Ga", 0.5, 0.5, 0.5021], ["Ga", 0.6667, 0.8333, 0.5021], ["Ga", 0.5, 0.0, 0.5021], ["Ga", 0.6667, 0.3333, 0.5021], ["Ga", 0.8333, 0.6667, 0.5021], ["Ga", 0.8333, 0.1667, 0.5021], ["N", 0.1667, 0.6667, 0.488], ["N", 0.3333, 1.0, 0.488], ["N", 0.1667, 0.1667, 0.488], ["N", 0.3333, 0.5, 0.488], ["N", 0.5, 0.8333, 0.488], ["N", 0.5, 0.3333, 0.488], ["N", 0.6667, 0.6667, 0.488], ["N", 0.8333, 1.0, 0.488], ["N", 0.6667, 0.1667, 0.488], ["N", 0.8333, 0.5, 0.488], ["N", 0.0, 0.8333, 0.488], ["N", 1.0, 0.3333, 0.488], ["Ga", 0.1667, 0.6667, 0.4451], ["Ga", 0.3333, 1.0, 0.4451], ["Ga", 0.1667, 0.1667, 0.4451], ["Ga", 0.3333, 0.5, 0.4451], ["Ga", 0.5, 0.8333, 0.4451], ["Ga", 0.5, 0.3333, 0.4451], ["Ga", 0.6667, 0.6667, 0.4451], ["Ga", 0.8333, 1.0, 0.4451], ["Ga", 0.6667, 0.1667, 0.4451], ["Ga", 0.8333, 0.5, 0.4451], ["Ga", 0.0, 0.8333, 0.4451], ["Ga", 1.0, 0.3333, 0.4451], ["N", 0.0, 0.5, 0.431], ["N", 0.1667, 0.8333, 0.431], ["N", 0.0, 0.0, 0.431], ["N", 0.1667, 0.3333, 0.431], ["N", 0.3333, 0.6667, 0.431], ["N", 0.3333, 0.1667, 0.431], ["N", 0.5, 0.5, 0.431], ["N", 0.6667, 0.8333, 0.431], ["N", 0.5, 0.0, 0.431], ["N", 0.6667, 0.3333, 0.431], ["N", 0.8333, 0.6667, 0.431], ["N", 0.8333, 0.1667, 0.431], ["Ga", 0.0, 0.5, 0.388], ["Ga", 0.1667, 0.8333, 0.388], ["Ga", 0.0, 0.0, 0.388], ["Ga", 0.1667, 0.3333, 0.388], ["Ga", 0.3333, 0.6667, 0.388], ["Ga", 0.3333, 0.1667, 0.388], ["Ga", 0.5, 0.5, 0.388], ["Ga", 0.6667, 0.8333, 0.388], ["Ga", 0.5, 0.0, 0.388], ["Ga", 0.6667, 0.3333, 0.388], ["Ga", 0.8333, 0.6667, 0.388], ["Ga", 0.8333, 0.1667, 0.388], ["N", 0.1667, 0.6667, 0.374], ["N", 0.3333, 1.0, 0.374], ["N", 0.1667, 0.1667, 0.374], ["N", 0.3333, 0.5, 0.374], ["N", 0.5, 0.8333, 0.374], ["N", 0.5, 0.3333, 0.374], ["N", 0.6667, 0.6667, 0.374], ["N", 0.8333, 1.0, 0.374], ["N", 0.6667, 0.1667, 0.374], ["N", 0.8333, 0.5, 0.374], ["N", 0.0, 0.8333, 0.374], ["N", 1.0, 0.3333, 0.374], ["H", 0.3333, 1.0, 0.3516], ["H", 0.1667, 0.1667, 0.3516], ["H", 0.3333, 0.5, 0.3516], ["H", 0.5, 0.8333, 0.3516], ["H", 0.6667, 0.6667, 0.3516], ["H", 0.6667, 0.1667, 0.3516], ["H", 0.8333, 0.5, 0.3516], ["H", 0.0, 0.8333, 0.3516], ["H", 1.0, 0.3333, 0.3516], ["Ga", 0.0041, 0.5084, 0.0003], ["Ga", 0.1683, 0.8371, 0.0016], ["Ga", 0.0002, 0.9984, 0.998], ["Ga", 0.1654, 0.333, 0.0083], ["Ga", 0.3311, 0.6682, 0.9991], ["Ga", 0.3414, 0.1674, 0.998], ["Ga", 0.4944, 0.4993, 0.9981], ["Ga", 0.6672, 0.8323, 0.9976], ["Ga", 0.5037, 0.9999, 0.0016], ["Ga", 0.6686, 0.3352, 0.9985], ["Ga", 0.8269, 0.6616, 0.9982], ["Ga", 0.8359, 0.168, 0.9991], ["N", 0.1697, 0.6705, 0.0149], ["N", 0.3378, 0.0032, 0.0149], ["N", 0.1694, 0.1654, 0.0126], ["N", 0.3316, 0.5022, 0.0145], ["N", 0.5009, 0.83, 0.0138], ["N", 0.502, 0.3363, 0.0131], ["N", 0.6619, 0.6647, 0.0133], ["N", 0.8349, 0.0002, 0.0127], ["N", 0.6714, 0.1707, 0.014], ["N", 0.8336, 0.5005, 0.0137], ["N", 0.995, 0.8314, 0.0134], ["N", 0.0006, 0.3379, 0.0149], ["Ga", 0.1674, 0.6672, 0.0572], ["Ga", 0.3343, 0.0006, 0.0571], ["Ga", 0.1672, 0.1638, 0.0571], ["Ga", 0.3358, 0.5028, 0.0577], ["Ga", 0.5006, 0.8327, 0.0566], ["Ga", 0.5008, 0.334, 0.0561], ["Ga", 0.6663, 0.6668, 0.056], ["Ga", 0.833, 0.9994, 0.056], ["Ga", 0.6675, 0.168, 0.0567], ["Ga", 0.8327, 0.5002, 0.0565], ["Ga", 0.9982, 0.8322, 0.0563], ["Ga", 0.9978, 0.3341, 0.0579], ["N", 0.0, 0.5, 0.0711], ["N", 0.1667, 0.8333, 0.0711], ["N", 0.0, 0.0, 0.0711], ["N", 0.1667, 0.3333, 0.0711], ["N", 0.3333, 0.6667, 0.0711], ["N", 0.3333, 0.1667, 0.0711], ["N", 0.5, 0.5, 0.0711], ["N", 0.6667, 0.8333, 0.0711], ["N", 0.5, 0.0, 0.0711], ["N", 0.6667, 0.3333, 0.0711], ["N", 0.8333, 0.6667, 0.0711], ["N", 0.8333, 0.1667, 0.0711], ["Ga", 0.0, 0.5, 0.1141], ["Ga", 0.1667, 0.8333, 0.1141], ["Ga", 0.0, 0.0, 0.1141], ["Ga", 0.1667, 0.3333, 0.1141], ["Ga", 0.3333, 0.6667, 0.1141], ["Ga", 0.3333, 0.1667, 0.1141], ["Ga", 0.5, 0.5, 0.1141], ["Ga", 0.6667, 0.8333, 0.1141], ["Ga", 0.5, 0.0, 0.1141], ["Ga", 0.6667, 0.3333, 0.1141], ["Ga", 0.8333, 0.6667, 0.1141], ["Ga", 0.8333, 0.1667, 0.1141], ["N", 0.1667, 0.6667, 0.1281], ["N", 0.3333, 1.0, 0.1281], ["N", 0.1667, 0.1667, 0.1281], ["N", 0.3333, 0.5, 0.1281], ["N", 0.5, 0.8333, 0.1281], ["N", 0.5, 0.3333, 0.1281], ["N", 0.6667, 0.6667, 0.1281], ["N", 0.8333, 1.0, 0.1281], ["N", 0.6667, 0.1667, 0.1281], ["N", 0.8333, 0.5, 0.1281], ["N", 0.0, 0.8333, 0.1281], ["N", 1.0, 0.3333, 0.1281], ["Ga", 0.1667, 0.6667, 0.1711], ["Ga", 0.3333, 1.0, 0.1711], ["Ga", 0.1667, 0.1667, 0.1711], ["Ga", 0.3333, 0.5, 0.1711], ["Ga", 0.5, 0.8333, 0.1711], ["Ga", 0.5, 0.3333, 0.1711], ["Ga", 0.6667, 0.6667, 0.1711], ["Ga", 0.8333, 1.0, 0.1711], ["Ga", 0.6667, 0.1667, 0.1711], ["Ga", 0.8333, 0.5, 0.1711], ["Ga", 0.0, 0.8333, 0.1711], ["Ga", 1.0, 0.3333, 0.1711], ["N", 0.0, 0.5, 0.1852], ["N", 0.1667, 0.8333, 0.1852], ["N", 0.0, 0.0, 0.1852], ["N", 0.1667, 0.3333, 0.1852], ["N", 0.3333, 0.6667, 0.1852], ["N", 0.3333, 0.1667, 0.1852], ["N", 0.5, 0.5, 0.1852], ["N", 0.6667, 0.8333, 0.1852], ["N", 0.5, 0.0, 0.1852], ["N", 0.6667, 0.3333, 0.1852], ["N", 0.8333, 0.6667, 0.1852], ["N", 0.8333, 0.1667, 0.1852], ["Ga", 0.0, 0.5, 0.2281], ["Ga", 0.1667, 0.8333, 0.2281], ["Ga", 0.0, 0.0, 0.2281], ["Ga", 0.1667, 0.3333, 0.2281], ["Ga", 0.3333, 0.6667, 0.2281], ["Ga", 0.3333, 0.1667, 0.2281], ["Ga", 0.5, 0.5, 0.2281], ["Ga", 0.6667, 0.8333, 0.2281], ["Ga", 0.5, 0.0, 0.2281], ["Ga", 0.6667, 0.3333, 0.2281], ["Ga", 0.8333, 0.6667, 0.2281], ["Ga", 0.8333, 0.1667, 0.2281], ["N", 0.1667, 0.6667, 0.2422], ["N", 0.3333, 1.0, 0.2422], ["N", 0.1667, 0.1667, 0.2422], ["N", 0.3333, 0.5, 0.2422], ["N", 0.5, 0.8333, 0.2422], ["N", 0.5, 0.3333, 0.2422], ["N", 0.6667, 0.6667, 0.2422], ["N", 0.8333, 1.0, 0.2422], ["N", 0.6667, 0.1667, 0.2422], ["N", 0.8333, 0.5, 0.2422], ["N", 0.0, 0.8333, 0.2422], ["N", 1.0, 0.3333, 0.2422], ["H", 0.3333, 1.0, 0.2646], ["H", 0.1667, 0.1667, 0.2646], ["H", 0.3333, 0.5, 0.2646], ["H", 0.5, 0.8333, 0.2646], ["H", 0.6667, 0.6667, 0.2646], ["H", 0.6667, 0.1667, 0.2646], ["H", 0.8333, 0.5, 0.2646], ["H", 0.0, 0.8333, 0.2646], ["H", 1.0, 0.3333, 0.2646], ["O", 0.7478, 0.1431, 0.7174], ["Ho", 0.2878, 0.4845, 0.9262], ["O", 0.4478, 0.4792, 0.9588], ["O", 0.2397, 0.1102, 0.7222], ["Ho", 0.3962, 0.3187, 0.8676], ["Ho", 0.7252, 0.0198, 0.8672], ["O", 0.2614, 0.8454, 0.7155], ["O", 0.3228, 0.6625, 0.9579], ["Ho", 0.1374, 0.6631, 0.6834], ["Ho", 0.9307, 0.3205, 0.6889], ["O", 0.9971, 0.8817, 0.842], ["O", 0.2713, 0.386, 0.7747], ["Ho", 0.363, 0.0392, 0.6851], ["O", 0.4883, 0.495, 0.7174], ["Ho", 0.9165, 0.6943, 0.8694], ["O", 0.2846, 0.1209, 0.8465], ["O", 0.6718, 0.8298, 0.9566], ["Hf", 0.2871, 0.4644, 0.8171], ["Ho", 0.1421, 0.7022, 0.9303], ["O", 0.7845, 0.6512, 0.715], ["O", 0.1644, 0.8465, 0.6593], ["O", 0.5053, 0.4877, 0.6569], ["O", 0.4661, 0.4718, 0.8299], ["Ho", 0.3903, 0.5676, 0.6818], ["O", 0.4771, 0.7112, 0.7681], ["O", 0.4443, 0.4976, 0.8978], ["Ho", 0.5168, 0.1349, 0.9323], ["O", 0.3436, 0.9233, 0.9128], ["O", 0.5523, 0.833, 0.8884], ["O", 0.9219, 0.0987, 0.8245], ["O", 0.6609, 0.8567, 0.8333], ["Ho", 0.6561, 0.73, 0.741], ["O", 0.9219, 0.2704, 0.7676], ["Ho", 0.607, 0.4856, 0.9297], ["O", 0.7245, 0.6617, 0.8982], ["O", 0.1064, 0.6739, 0.8568], ["Ho", 0.1125, 0.6815, 0.8069], ["O", 0.0568, 0.8001, 0.7734], ["O", 0.7438, 0.6561, 0.8389], ["O", 0.0599, 0.3644, 0.9126], ["Ho", 0.8374, 0.815, 0.9306], ["O", 0.3468, 0.8782, 0.818], ["Hf", 0.8848, 0.2478, 0.8103], ["O", 0.2589, 0.6332, 0.9002], ["Ho", 0.5529, 0.8929, 0.796], ["O", 0.1828, 0.3582, 0.6594], ["Ho", 0.6704, 0.4884, 0.8067], ["Ho", 0.3523, 0.8162, 0.866], ["Ho", 0.4414, 0.1051, 0.8215], ["O", 0.865, 0.4661, 0.8912], ["O", 0.0158, 0.5307, 0.9603], ["O", 0.463, 0.9556, 0.7554], ["Ho", 0.8651, 0.3583, 0.9344], ["O", 0.1833, 0.1738, 0.9036], ["O", 0.0052, 0.0076, 0.6572], ["Hf", 0.6894, 0.2823, 0.8728], ["O", 0.2035, 0.6473, 0.768], ["O", 0.5881, 0.3196, 0.8408], ["Ho", 0.4979, 0.8316, 0.9342], ["O", 0.8845, 0.0018, 0.8934], ["O", 0.0244, 0.8058, 0.9105], ["O", 0.0803, 0.4406, 0.8168], ["O", 0.8212, 0.1544, 0.657], ["O", 0.6435, 0.3986, 0.7605], ["Ho", 0.8794, 0.5968, 0.753], ["Ho", 0.0773, 0.0896, 0.8573], ["O", 0.507, 0.0083, 0.6585], ["Ho", 0.247, 0.9581, 0.754], ["O", 0.0564, 0.2559, 0.7158], ["O", 0.3572, 0.6428, 0.8398], ["O", 0.5132, 0.7738, 0.7083], ["O", 0.1737, 0.8506, 0.9625], ["O", 0.1996, 0.3341, 0.8515], ["Ho", 0.8338, 0.8453, 0.8099], ["O", 0.6864, 0.8212, 0.6555], ["Hf", 0.3675, 0.7535, 0.7384], ["O", 0.3221, 0.1694, 0.6574], ["Ho", 0.5694, 0.6633, 0.8621], ["O", 0.8527, 0.2704, 0.8542], ["O", 0.0145, 0.0055, 0.9565], ["Ho", 0.1542, 0.1767, 0.6829], ["O", 0.5464, 0.302, 0.9001], ["Ho", 0.8799, 0.0866, 0.7416], ["O", 0.8856, 0.2019, 0.9605], ["O", 0.7504, 0.9254, 0.7726], ["Ho", 0.6226, 0.192, 0.7509], ["Ho", 0.9931, 0.153, 0.9259], ["O", 0.4043, 0.1527, 0.776], ["O", 0.9877, 0.4864, 0.6567], ["Ho", 0.1197, 0.4363, 0.7503], ["Ho", 0.6599, 0.9697, 0.6829], ["O", 0.961, 0.4918, 0.7206], ["O", 0.554, 0.0692, 0.8594], ["O", 0.799, 0.6135, 0.6557], ["O", 0.6717, 0.3339, 0.9572], ["Ho", 0.4019, 0.3127, 0.7473], ["O", 0.7473, 0.6738, 0.7774], ["O", 0.3585, 0.1564, 0.9582], ["O", 0.7883, 0.6396, 0.9586], ["O", 0.8056, 0.9152, 0.7112], ["Ho", 0.0732, 0.4641, 0.8678], ["Ho", 0.1924, 0.0063, 0.9294], ["O", 0.7105, 0.1695, 0.9078], ["O", 0.2416, 0.5724, 0.7132], ["O", 0.8856, 0.5269, 0.8], ["O", 0.6713, 0.1404, 0.7991], ["Ho", 0.6318, 0.4611, 0.6904], ["Ho", 0.8575, 0.8088, 0.6776], ["O", 0.536, 0.9996, 0.9625], ["O", 0.5287, 0.2376, 0.7101], ["O", 0.3108, 0.6764, 0.656]]}, "definitions": "The barrier for holes is the channel's valence edge less the insulator's, and that for electrons is the insulator's conduction edge less the channel's. By our own rule, the glass's valence edge passes over one filled level for every 20 anions, which in oxides usually puts it 0.2 to 0.7 eV under the highest, and with nitrogen can put it further. Its conduction edge passes over up to as many empty levels that are spread over fewer than ten atoms.", "run_times": ["r²SCAN and HSE06 on the channel's crystal in our DFT code (4 atoms): 11 s on 16 vCPUs (Intel Xeon).", "melt, quench and vibrations of the glass with PET-MAD, 6 runs (97 atoms): 1,953 to 2,037 s each on 4 vCPUs (AMD EPYC).", "r²SCAN relaxation of the glass in our DFT code, 6 runs (97 atoms): 180 to 1,011 s each on 16 vCPUs (Intel Xeon).", "levels of the glass in our DFT code, once with HSE06 and twice with dielectric-dependent PBE0, 6 runs (97 atoms): 402 to 570 s each on 16 vCPUs (Intel Xeon).", "melt and quench of the insulator on the channel with PET-MAD, 10 runs (279 atoms): 588 to 1,548 s each on 16 vCPUs (AMD EPYC, Intel Xeon).", "r²SCAN relaxation of the stack in our DFT code, 10 runs (369 atoms): 468 to 1,016 s each on 16 vCPUs (Intel Xeon)."]}